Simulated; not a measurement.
{"film": "amorphous In–Sn oxide (In:Sn = 1:1)", "defect": "one added H", "series": "Added H atoms in amorphous In–Sn oxide (In:Sn = 1:1), from site to site", "method": "Plane-wave PAW DFT in our DFT code, at the one k-point (¼, ¼, ¼) and at the film's own fixed lattice. r²SCAN found the structures, with the middle of a smooth cutoff at 330 eV in the searches and then at 540 eV. HSE06, DD-PBE0 and HISS are single points at those structures, at 510 eV. DD-PBE0 has 1/ε∞ = 0.252 of exact exchange, by the film's calculated ε∞, and HISS is a double range-separated hybrid. An even number of electrons was relaxed without spin, and then tested for a lower magnetic state in r²SCAN, but in the hybrids only at saddles with a narrow gap. \"HSE06, relaxed\" is no single point, but has each structure converged again in HSE06. At each charge DFT relaxed starting structures about the site, and for a full shell that stayed there a learned potential proposed more. The lowest form at the site was taken, which needn't be the lowest in the cell. Where hops were searched, it then settled, step by step, into any lower minimum that it reaches with its electrons kept, either over less than 0.2 eV or, if that minimum is no hop away, by a way no higher than its lowest hop. Values are for the settled form unless they say otherwise. H was searched throughout one sphere, of radius 3.5 Å about an O, so its forms lie at different places. At +1 it's a hydroxyl. At −1 it was searched as H⁻ on metal, and separately as a hydroxyl beside two electrons that metals trap within 4.2 Å of the H, and a level takes the lower of those in each method unless it says otherwise. That second search mostly began by drawing two metals together as the O between them made way, or by making room for a lone pair on any Sn, Sb or Ge. It had no learned potential, hops or settling, so how fast its form arises is unknown, and charge 0 wasn't started from it. A hop moves an O or H by over 1.5 Å to another site, or changes what an H is bonded to. It keeps any trapped electrons at every minimum and saddle on its way, and in r²SCAN has a barrier back of at least 0.15 eV. Its barrier is r²SCAN's highest saddle over the start, with no zero-point energy or correction for images. Where it has several, those within 0.1 eV of that one were tested too, and some lower ones, as where its prefactor is large. Its rate adds the waiting time over any of them that lengthens the wait by a quarter or more in some method. An untested one may still be the slowest. A rate is along that one way, and counts no time in any minimum but the start. A hop's end may fall further. A single hop may be undone, so these aren't the activation energies of diffusion. Climbing-image nudged elastic bands (NEBs) ran towards the likeliest neighbouring minima. A saddle was sought at each hump, and any that converged was relaxed down both sides, until saddles, or NEBs with no hump, joined the two ends, or a few rounds had run. The lowest hops found are given, with each sort of end in turn. Rates are from harmonic transition-state theory with quantum modes and no thermal expansion, times Skodje and Truhlar's tunnelling factor for a parabolic barrier. A prefactor is one saddle's rate divided by exp(−barrier/kT), so it includes the zero-point energy, which the barrier leaves out. Every method's rate has r²SCAN's prefactor, in which any other mode within 15 cm⁻¹ of zero counts as 15. The modes are the whole cell's, at the lower cutoff. Structures and charges are r²SCAN's. A metal counts as bonded to O and to H within 2.65 and 2.45 Å for In and 2.6 and 2.35 Å for Sn. A bond to O is broken or made if it passes that by 0.15 Å on both sides. Coordinates are in Å from the O, the vacant site, the H or the middle of two H.", "film's_making": "The film is modelled by 6 cubic and periodic cells of 154 atoms, with no surface and no hydrogen of their own. They're fully oxidised (In at +3, Sn at +4), so no cation dopes them, and they have no carriers. A learned potential cooled each from a melt, at 30 K/ps from 1,900 to 700 K, at no pressure. Its cations began mixed at random, and cells so small can't show whether they would separate. 1 more of this film's cells was dropped for beginning to crystallise. r²SCAN relaxed the cells to zero pressure, though a cube keeps a shear stress, mostly of 1 to 2 GPa, and aged them: it put a vacancy (neutral, and +2) or a proton at each O, or a hydride beside each metal atom, relaxed, undid that and relaxed again, and kept forms that were over 0.04 eV lower with no O–O or metal–metal bond. A wider search can still find lower ones. A sputtered or ALD film isn't made so, and its structure may differ.", "known_errors": "A random sample of defects was repeated, across some tens of amorphous oxides of In or Sn with various other cations. At the same structures, 55 r²SCAN barriers differed in VASP by 0.04 eV (root mean square; 5% of their mean). Against the RPA at the same structures, 227 barriers differed by 14% of their mean in r²SCAN, 8% in HSE06, 7% in DD-PBE0 and 18% in HISS (root mean squares). On average r²SCAN's were 7% lower, and HISS's 7% higher. The following tests are of the same methods in amorphous In–Ga–Zn oxides, and not in this film. At 34 sites r²SCAN's search was repeated with twice the effort and another seed. Of their 50 lowest barriers, 37 stayed within 0.05 eV. The rest moved by a median of 24%, and three several-fold, mostly as the defect began in another form. At the full cutoff and with opposite finite differences, 12 hops' r²SCAN prefactors moved by 0.08 of a decade (root mean square; 20%), but the harmonic approximation itself wasn't tested. Converged again in cells eight times as large, in r²SCAN at the lower cutoff, 61 barriers moved by 0.10 eV (root mean square; 12% of their mean), and most where the defect rearranges the film widely. Nine more had saddles whose filled level lay over r²SCAN's conduction edge or within 0.3 eV of it, and at least four of those ionised. Even with their electrons kept at the defect, the nine fell by 25% on average (17% in HSE06 at those structures), and two by over 75%. ", "lab_check": "Nothing that this method gives for defects in this film has been checked against measurements. Against six measured amorphous oxides with Sn or Mg, HSE06's gaps were on average 31% too narrow, and HISS's and DD-PBE0's 12 and 15% off (root mean squares). What follows is of the same method in oxides of In, Ga and Zn alone. We found no measurement of single hops in a film, or of H⁻'s, so only H⁺'s long-range diffusion was tested. For H⁺ in crystalline In₂O₃, HSE06's diffusivity at 450 °C was 6 times the measured one, within our bar of 30 times, but its activation energy was 44% (0.21 eV) too high, which misses our bar of 25%. In amorphous InGaZnO₄, HSE06's diffusivity (a geometric mean of eight cells) was off from four measured ones by a factor of 12 (from the logarithms' root mean square), within the bar of 30, being about 12 times too low at 100 °C and 19 times too high at 400. Its activation energy was 54% (0.44 eV) over the slope through those four, which misses the bar of 25%, and the other methods' were 46 to 68% over. The search was widened after the first comparison, in which HSE06 had a factor of 14 and 61%. The four are from one study, by way of a later paper's figure, of films rich in H whose ratio we took to be 1:1:1, and don't lie on one line: deuterium's slope up to 200 °C is 0.89 eV, and H's from 300 °C is 1.29. In crystalline ZnO, where we set no bar as measured slopes disagree, HSE06's diffusivity at 300 °C was about 85 times two measured ones, which traps may lower. Models of films' anneals and transistors' drift that were built on like calculations have missed their tests against measurements.", "cell": {"atoms": "In28 Sn28 O98", "side_Å": 12.67, "film's_density_g/cm³": 6.7}, "site": "cell 1, site 136, an O that was chosen at random, apart from its cell's others", "charges": [{"charge": "+1", "start": {"hydrogen_is": "a hydroxyl", "hydrogen": [{"nearest_O_Å": 0.971, "next_O_Å": 2.28, "between_those_O_Å": 3.19, "nearest_O's_metals": "In at 2.12 Å (5 O), In at 2.25 Å (6 O)", "Bader_charge_e": 0.58}]}, "search": "14 relaxations at neighbouring places, 28 NEBs and 28 saddles", "hops": [{"hop": "the proton moves to another O", "saddles_on_the_way": 4, "at_the_highest": "H turns on its O", "H_moves_Å": [4.41], "film's_change": {"furthest_move": "O by 0.69 Å", "move_over_0.5_Å": "3 O", "bonds_broken": "2 Sn–O", "bonds_made": "1 In–O and 1 Sn–O"}, "saddle": {"its_unstable_mode_moves_most": "H", "hydrogen": [{"nearest_O_Å": 0.976, "next_O_Å": 1.76, "between_those_O_Å": 2.66, "nearest_O's_metals": "Sn at 2.06 Å (6 O), In at 2.09 Å (5 O)", "Bader_charge_e": 0.58}], "atoms_within_3.5_Å_of_the_moving_H_xyz": "H 0.00 0.00 0.00; O 0.18 0.56 -0.78; O -0.57 -0.22 1.65; O 1.87 -0.76 0.85; In -1.68 1.42 -0.36; O -1.20 -1.93 -0.35; Sn 0.32 -2.06 1.14; Sn 2.22 0.71 -0.52; O 1.83 1.82 1.29; Sn 1.23 0.42 2.66; O -1.94 2.11 1.63; O 2.79 -0.94 -1.66; O -1.77 1.16 -2.66; O 1.87 2.02 -2.12; O 0.98 -3.33 -0.45", "imaginary_wavenumber_cm⁻¹": 248}, "end": {"hydrogen_is": "a hydroxyl", "hydrogen": [{"nearest_O_Å": 1.045, "next_O_Å": 1.38, "between_those_O_Å": 2.38, "nearest_O's_metals": "Sn at 2.02 Å (6 O), Sn at 2.02 Å (6 O)", "Bader_charge_e": 0.64}]}, "end_over_the_start_eV": {"r²SCAN": 0.64, "HSE06": 0.82, "DD-PBE0": 0.82, "HISS": 1.04, "HSE06, relaxed": 0.8}, "barrier_eV": {"r²SCAN": 0.95, "HSE06": 1.12, "DD-PBE0": 1.13, "HISS": 1.37, "HSE06, relaxed": 1.15}, "barrier's_range_across_methods": {"eV": 0.42, "percent_of_their_mean": 37}, "zero-point_change_eV": -0.05, "other_saddles_that_slow_it": [{"over_r²SCAN's_highest_eV": {"r²SCAN": -0.02, "HSE06": -0.02, "DD-PBE0": -0.02, "HISS": -0.02}, "imaginary_wavenumber_cm⁻¹": 32, "zero-point_change_eV": -0.06, "prefactor_THz": {"100 °C": 26.0, "250 °C": 19.0, "400 °C": 16.0}}], "rates": {"100 °C": {"prefactor_THz": 16.0, "log10_of_the_rate_per_second": {"r²SCAN": 0.3, "HSE06": -2.1, "DD-PBE0": -2.2, "HISS": -5.4, "HSE06, relaxed": -2.4}, "range_in_decades": 5.7, "H's_rate_over_D's": 1.2}, "250 °C": {"prefactor_THz": 13.0, "log10_of_the_rate_per_second": {"r²SCAN": 3.8, "HSE06": 2.1, "DD-PBE0": 2.1, "HISS": -0.2, "HSE06, relaxed": 1.9}, "range_in_decades": 4.0, "H's_rate_over_D's": 1.2}, "400 °C": {"prefactor_THz": 11.0, "log10_of_the_rate_per_second": {"r²SCAN": 5.8, "HSE06": 4.5, "DD-PBE0": 4.4, "HISS": 2.6, "HSE06, relaxed": 4.3}, "range_in_decades": 3.1, "H's_rate_over_D's": 1.2}}, "notes": ["Its rates, and H's over D's (in r²SCAN), count the other saddle given too, while the barrier and the prefactor beside them are those of r²SCAN's highest alone. A height over it is from single points at both saddles, as the search left them, with spin tested only at a narrow gap. Relaxed HSE06 takes HSE06's."]}, {"hop": "the proton moves to another O", "saddles_on_the_way": 3, "H_moves_Å": [2.56], "film's_change": {"furthest_move": "In by 1.13 Å", "move_over_0.5_Å": "2 In, 6 O and 1 Sn", "bonds_broken": "4 In–O and 2 Sn–O", "bonds_made": "4 In–O and 2 Sn–O"}, "saddle": {"its_unstable_mode_moves_most": "In", "hydrogen": [{"nearest_O_Å": 0.968, "next_O_Å": 2.34, "between_those_O_Å": 2.67, "nearest_O's_metals": "Sn at 2.16 Å (6 O), Sn at 2.33 Å (7 O), In at 2.52 Å (5 O)", "Bader_charge_e": 0.57}], "atoms_within_3.5_Å_of_the_moving_H_xyz": "H 0.00 0.00 0.00; O -0.02 -0.58 -0.78; O 2.30 -0.04 0.42; O -1.58 -0.87 1.61; Sn -0.91 -2.28 0.22; In -0.76 1.45 -2.08; Sn 2.17 -0.56 -1.55; O -1.98 1.84 -0.42; O 0.59 -2.32 1.63; Sn 1.84 1.68 1.52; O 1.30 0.97 -2.69; O 0.09 2.56 1.83; O 1.44 2.78 -0.28; O 1.42 0.26 2.92; Sn -0.15 -1.03 3.14; In -1.89 2.09 1.93; O -2.08 -2.34 -1.43", "imaginary_wavenumber_cm⁻¹": 50}, "end": {"hydrogen_is": "a hydroxyl", "hydrogen": [{"nearest_O_Å": 0.998, "next_O_Å": 1.57, "between_those_O_Å": 2.56, "nearest_O's_metals": "Sn at 2.12 Å (6 O), In at 2.33 Å (6 O), In at 2.46 Å (5 O)", "Bader_charge_e": 0.61}]}, "end_over_the_start_eV": {"r²SCAN": 0.81, "HSE06": 0.95, "DD-PBE0": 0.95, "HISS": 1.19, "HSE06, relaxed": 0.93}, "barrier_eV": {"r²SCAN": 1.1, "HSE06": 1.37, "DD-PBE0": 1.38, "HISS": 1.73, "HSE06, relaxed": 1.37}, "barrier's_range_across_methods": {"eV": 0.62, "percent_of_their_mean": 45}, "zero-point_change_eV": -0.09, "rates": {"100 °C": {"prefactor_THz": 230.0, "log10_of_the_rate_per_second": {"r²SCAN": -0.5, "HSE06": -4.2, "DD-PBE0": -4.2, "HISS": -8.9, "HSE06, relaxed": -4.1}, "range_in_decades": 8.4, "H's_rate_over_D's": 1.0}, "250 °C": {"prefactor_THz": 170.0, "log10_of_the_rate_per_second": {"r²SCAN": 3.6, "HSE06": 1.0, "DD-PBE0": 1.0, "HISS": -2.4, "HSE06, relaxed": 1.0}, "range_in_decades": 6.0, "H's_rate_over_D's": 1.0}, "400 °C": {"prefactor_THz": 150.0, "log10_of_the_rate_per_second": {"r²SCAN": 5.9, "HSE06": 3.9, "DD-PBE0": 3.9, "HISS": 1.2, "HSE06, relaxed": 3.9}, "range_in_decades": 4.7, "H's_rate_over_D's": 1.0}}}, {"hop": "the proton moves to another O", "saddles_on_the_way": 1, "H_moves_Å": [4.3], "film's_change": {"furthest_move": "O by 0.69 Å", "move_over_0.5_Å": "2 O", "bonds_made": "2 In–O"}, "saddle": {"its_unstable_mode_moves_most": "H", "hydrogen": [{"nearest_O_Å": 1.044, "next_O_Å": 1.5, "between_those_O_Å": 2.46, "nearest_O's_metals": "In at 2.05 Å (5 O), In at 2.15 Å (6 O), In at 2.49 Å (6 O)", "Bader_charge_e": 0.59}], "atoms_within_3.5_Å_of_the_moving_H_xyz": "H 0.00 0.00 0.00; O -0.74 0.58 0.45; O 1.10 -1.01 0.12; In -0.79 -1.91 0.52; In 0.73 1.99 0.53; O 0.07 2.19 -1.61; In -2.86 0.85 0.21; O -0.29 -1.51 2.62; O -2.69 -1.13 1.16; O -0.76 -0.89 -2.92; In 2.68 -1.46 -1.13; O 2.69 1.89 -0.21; O 2.22 0.23 -2.44; Sn 0.36 0.76 -3.24; O 1.66 1.54 2.47; O -0.99 -2.94 -1.37; In 1.60 -0.72 2.92", "imaginary_wavenumber_cm⁻¹": 147}, "end": {"hydrogen_is": "a hydroxyl", "hydrogen": [{"nearest_O_Å": 0.976, "next_O_Å": 2.02, "between_those_O_Å": 2.6, "nearest_O's_metals": "In at 2.14 Å (6 O), In at 2.17 Å (6 O), In at 2.22 Å (6 O)", "Bader_charge_e": 0.61}]}, "end_over_the_start_eV": {"r²SCAN": 0.44, "HSE06": 0.64, "DD-PBE0": 0.64, "HISS": 0.83, "HSE06, relaxed": 0.62}, "barrier_eV": {"r²SCAN": 1.27, "HSE06": 1.42, "DD-PBE0": 1.42, "HISS": 1.64, "HSE06, relaxed": 1.4}, "barrier's_range_across_methods": {"eV": 0.37, "percent_of_their_mean": 26}, "zero-point_change_eV": -0.11, "rates": {"100 °C": {"prefactor_THz": 480.0, "log10_of_the_rate_per_second": {"r²SCAN": -2.4, "HSE06": -4.5, "DD-PBE0": -4.5, "HISS": -7.5, "HSE06, relaxed": -4.2}, "range_in_decades": 5.1, "H's_rate_over_D's": 1.8}, "250 °C": {"prefactor_THz": 250.0, "log10_of_the_rate_per_second": {"r²SCAN": 2.2, "HSE06": 0.7, "DD-PBE0": 0.7, "HISS": -1.4, "HSE06, relaxed": 0.9}, "range_in_decades": 3.6, "H's_rate_over_D's": 1.6}, "400 °C": {"prefactor_THz": 170.0, "log10_of_the_rate_per_second": {"r²SCAN": 4.8, "HSE06": 3.6, "DD-PBE0": 3.6, "HISS": 2.0, "HSE06, relaxed": 3.8}, "range_in_decades": 2.8, "H's_rate_over_D's": 1.4}}}]}, {"charge": "−1", "start": {"hydrogen_is": "H on metal", "hydrogen": [{"nearest_O_Å": 2.468, "its_metals": "In at 1.77 Å (5 O), Sn at 1.97 Å (5 O)", "Bader_charge_e": -0.42}]}, "search": "22 relaxations at neighbouring places, 10 NEBs and 16 saddles", "ionising": "It can give electrons to the conduction band, as it becomes a hydroxyl. In r²SCAN the lowest such way found has its top 0.91 eV over the start. That is only an upper bound, and has no rate, since the band lies well over its true edge at this k-point. That way is lower than any hop that was found at this charge, so in r²SCAN it would probably ionise first.", "hops": [{"hop": "H moves among the metals", "saddles_on_the_way": 1, "H_moves_Å": [2.57], "film's_change": {"furthest_move": "O by 0.94 Å", "move_over_0.5_Å": "3 O and 1 In", "bonds_broken": "2 In–O", "bonds_made": "3 In–O"}, "saddle": {"its_unstable_mode_moves_most": "H", "hydrogen": [{"nearest_O_Å": 2.168, "its_metals": "Sn at 2.18 Å (5 O), In at 2.21 Å (6 O)", "Bader_charge_e": -0.41}], "atoms_within_3.5_Å_of_the_moving_H_xyz": "H 0.00 0.00 0.00; O -1.55 0.05 -1.51; Sn -0.94 -1.76 -0.87; In -0.58 1.92 -0.92; O 2.28 0.17 0.62; O 0.15 0.06 2.63; O 0.75 -2.61 -0.04; O -1.77 -1.78 1.02; O 1.15 -1.01 -2.34; In 2.34 -1.47 -0.70; O 1.41 1.97 -1.70; O -2.54 1.15 1.30; Sn -0.94 1.69 2.41; In -0.08 -2.14 2.23; O -0.53 3.04 0.98; Sn 2.88 1.86 -0.21", "imaginary_wavenumber_cm⁻¹": 554}, "end": {"hydrogen_is": "H on metal", "hydrogen": [{"nearest_O_Å": 2.365, "its_metals": "Sn at 1.86 Å (5 O), In at 2.10 Å (4 O), In at 2.13 Å (5 O)", "Bader_charge_e": -0.46}]}, "end_over_the_start_eV": {"r²SCAN": 0.78, "HSE06": 0.55, "DD-PBE0": 0.55, "HISS": 0.37, "HSE06, relaxed": 0.59}, "barrier_eV": {"r²SCAN": 1.26, "HSE06": 1.26, "DD-PBE0": 1.26, "HISS": 1.38, "HSE06, relaxed": 1.27}, "barrier's_range_across_methods": {"eV": 0.12, "percent_of_their_mean": 10}, "zero-point_change_eV": -0.07, "rates": {"100 °C": {"prefactor_THz": 74.0, "log10_of_the_rate_per_second": {"r²SCAN": -3.2, "HSE06": -3.1, "DD-PBE0": -3.1, "HISS": -4.8, "HSE06, relaxed": -3.3}, "range_in_decades": 1.7, "H's_rate_over_D's": 2.3}, "250 °C": {"prefactor_THz": 44.0, "log10_of_the_rate_per_second": {"r²SCAN": 1.5, "HSE06": 1.5, "DD-PBE0": 1.5, "HISS": 0.3, "HSE06, relaxed": 1.4}, "range_in_decades": 1.2, "H's_rate_over_D's": 1.8}, "400 °C": {"prefactor_THz": 35.0, "log10_of_the_rate_per_second": {"r²SCAN": 4.1, "HSE06": 4.1, "DD-PBE0": 4.1, "HISS": 3.2, "HSE06, relaxed": 4.1}, "range_in_decades": 0.9, "H's_rate_over_D's": 1.6}}}, {"hop": "H moves among the metals", "saddles_on_the_way": 1, "H_moves_Å": [3.95], "film's_change": {"furthest_move": "O by 0.92 Å", "move_over_0.5_Å": "2 O and 2 In", "bonds_broken": "2 In–O", "bonds_made": "3 In–O"}, "saddle": {"its_unstable_mode_moves_most": "H", "hydrogen": [{"nearest_O_Å": 2.222, "its_metals": "In at 1.89 Å (4 O), Sn at 2.13 Å (5 O)", "Bader_charge_e": -0.43}], "atoms_within_3.5_Å_of_the_moving_H_xyz": "H 0.00 0.00 0.00; In 0.78 -1.61 0.60; Sn -2.09 0.07 0.39; O -0.88 1.43 1.45; O 0.90 -1.59 -1.50; O -1.42 -1.78 0.71; O 2.40 0.54 -0.25; O -1.85 1.48 -1.04; Sn 1.61 0.14 -2.19; O 0.75 2.00 -1.69; Sn -0.43 2.84 -0.09; O 1.55 -1.43 2.51", "imaginary_wavenumber_cm⁻¹": 99}, "end": {"hydrogen_is": "H on metal", "hydrogen": [{"nearest_O_Å": 2.333, "its_metals": "In at 1.90 Å (5 O), In at 2.07 Å (5 O)", "Bader_charge_e": -0.4}]}, "end_over_the_start_eV": {"r²SCAN": 1.01, "HSE06": 1.06, "DD-PBE0": 1.07, "HISS": 1.24, "HSE06, relaxed": 1.07}, "barrier_eV": {"r²SCAN": 1.4, "HSE06": 1.42, "DD-PBE0": 1.42, "HISS": 1.54, "HSE06, relaxed": 1.42}, "barrier's_range_across_methods": {"eV": 0.14, "percent_of_their_mean": 10}, "zero-point_change_eV": -0.04, "rates": {"100 °C": {"prefactor_THz": 6.0, "log10_of_the_rate_per_second": {"HSE06": -6.3, "DD-PBE0": -6.4, "HISS": -8.0, "HSE06, relaxed": -6.5}, "range_in_decades": 1.6, "H's_rate_over_D's": 1.3}, "250 °C": {"prefactor_THz": 4.9, "log10_of_the_rate_per_second": {"HSE06": -0.9, "DD-PBE0": -1.0, "HISS": -2.1, "HSE06, relaxed": -1.0}, "range_in_decades": 1.2, "H's_rate_over_D's": 1.2}, "400 °C": {"prefactor_THz": 4.5, "log10_of_the_rate_per_second": {"HSE06": 2.0, "DD-PBE0": 2.0, "HISS": 1.1, "HSE06, relaxed": 2.0}, "range_in_decades": 0.9, "H's_rate_over_D's": 1.1}}, "notes": ["At the saddle, in r²SCAN, the highest filled level lies over the conduction edge or within 0.3 eV of it, so in a larger cell the band may take its electrons."]}]}], "note_on_the_runs": "A run of rough relaxations has up to four, with the time of all and the steps of the longest.", "run_times": ["rough r²SCAN relaxations of a search, in our DFT code, 10 runs (155 atoms): 162 to 1,024 s each on 4 vCPUs (AMD EPYC, AMD EPYC 9755, Intel Xeon).", "rough r²SCAN bands, with their saddles and descents, in our DFT code, 38 runs (155 atoms): 192 to 3,063 s each on 4 vCPUs (AMD EPYC, AMD EPYC 9755, Intel Xeon).", "r²SCAN saddle search and single point, in our DFT code, 6 runs (155 atoms): 179 to 660 s each on 8 vCPUs (AMD EPYC, AMD EPYC 9755, Intel Xeon).", "single points in HSE06, DD-PBE0, HISS, with the search for lower states, in our DFT code, 8 runs (155 atoms): 36 to 49 s each on one H100.", "HSE06 saddle search and single point, in our DFT code, 4 runs (155 atoms): 29 to 32 s each on one H100.", "r²SCAN relaxation and single point, in our DFT code, 5 runs (155 atoms): 182 to 557 s each on 8 vCPUs (AMD EPYC 9755, Intel Xeon).", "HSE06 relaxation and single point, in our DFT code, 5 runs (155 atoms): 21 to 31 s each on one H100.", "the whole cell's rough r²SCAN force constants, by finite differences, in our DFT code, 6 runs (155 atoms): 163 to 190 s each on one H100.", "HSE06 saddle search and single point, in our DFT code (155 atoms): 662 s on 16 vCPUs (AMD EPYC).", "single points in HSE06, DD-PBE0, HISS, with the search for lower states, in our DFT code (155 atoms): 596 s on 16 vCPUs (AMD EPYC).", "the whole cell's rough r²SCAN force constants, by finite differences, in our DFT code, 2 runs (155 atoms): 4,680 to 4,819 s each on 16 vCPUs (AMD EPYC, AMD EPYC 9755).", "single points in HSE06, DD-PBE0, HISS, with the search for lower states, in our DFT code (155 atoms): 1,574 s on 32 vCPUs (AMD EPYC).", "single points in r²SCAN, HSE06, DD-PBE0, HISS, with the search for lower states, in our DFT code, 2 runs (155 atoms): 44 to 45 s each on one H100."]}